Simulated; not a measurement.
{"formula": "C2H5KN3O4PS", "space_group": "P-1", "property": "Bader charges", "method": {"name": "r²SCAN+rVV10, with Bader's analysis of the density", "program": "our DFT code", "known_error": "In our tests on over 100 crystals, our DFT code's and VASP's mean charges of an element differed by 0.01 e in the median, and by about 0.3 e at most, in perchlorates, where our DFT code's match a calculation with all the electrons."}, "notes": ["Sites are numbered by element in the order of the structure's list, and are given only where an element's atoms differ by 0.05 e or more.", "A Bader charge is not an oxidation state: in a salt it's usually smaller, and in an alloy it also counts how the atoms share the space.", "Our own script averages the atoms' charges, and gives any maximum of the density on a bond between two like atoms of a non-metal or metalloid to those atoms.", "The remaining notes are on the crystal's structure and ground state.", "The gap in r²SCAN+rVV10 is typically 20 to 30% too narrow, by our tests."], "values": {"mean_charges_e": {"K": 0.89, "C": 2.0, "P": 3.32, "O": -1.33, "N": -1.54, "H": 0.57, "S": -1.11}, "charges_of_unlike_sites_e": {"O1": -1.26, "O2": -1.26, "O3": -1.28, "O4": -1.53, "N1": -1.34, "N2": -1.65, "N3": -1.63, "H1": 0.53, "H2": 0.63, "H3": 0.53, "H4": 0.62, "H5": 0.54}, "mean_basin_volumes_Å3": {"K": 21.1, "C": 4.1, "P": 4.8, "O": 18.5, "N": 15.0, "H": 2.0, "S": 37.3}}, "structure": {"cell": {"a": 5.978, "b": 6.793, "c": 10.458, "alpha": 87.25, "beta": 78, "gamma": 77.06}, "sites": [["K", "2i", 0.0198, 0.1759, 0.1774], ["C", "2i", 0.2878, 0.498, 0.3558], ["C", "2i", 0.3309, 0.7847, 0.4787], ["P", "2i", 0.4289, 0.2651, 0.769], ["O", "2i", 0.19, 0.355, 0.3599], ["O", "2i", 0.259, 0.8829, 0.5814], ["O", "2i", 0.3878, 0.7945, 0.9157], ["O", "2i", 0.4078, 0.8861, 0.1632], ["N", "2i", 0.2163, 0.6408, 0.4538], ["N", "2i", 0.4698, 0.5202, 0.2588], ["N", "2i", 0.4767, 0.1942, 0.6109], ["H", "2i", 0.067, 0.6329, 0.5226], ["H", "2i", 0.3845, 0.8009, 0.0094], ["H", "2i", 0.3932, 0.0842, 0.5918], ["H", "2i", 0.4568, 0.9093, 0.8811], ["H", "2i", 0.4846, 0.5895, 0.8133], ["S", "2i", 0.0966, 0.3173, 0.8498]], "relaxed_in": "r²SCAN+rVV10", "starting_structure": "a calculated one from the Materials Project"}, "ground_state": {"method": "r²SCAN+rVV10", "program": "our DFT code", "energy_above_hull_meV_per_atom": 83, "magnetic_order": "none"}, "run_times": {"this_property": ["Our DFT code, r²SCAN+rVV10 single point with Bader charges (34 atoms, 108 k-points): 27 s on 16 vCPUs (AMD EPYC)."]}}